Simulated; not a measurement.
{"formula": "Yb5Pt2", "space_group": "C2/c", "property": "electric field gradients and quadrupole couplings", "method": {"name": "r²SCAN", "program": "dft", "known_error": "These runs use's own PAW data, which differ from the ground state's."}, "notes": ["The gradients are for atoms at rest. Vzz is the tensor's principal value of largest size. A site's number counts its element's sites in the structure's order.", "Spin–orbit coupling is left out, which can move the gradients at and beside Yb and Pt. In our tests it moved some heavy elements' by next to nothing, and Bi's in Bi₂Se₃ by over half.", "We haven't compared a gradient at Pt with measurement, so the known error doesn't cover it.", "The remaining notes are on the crystal's structure and ground state.", "r²SCAN binds trivalent Yb too weakly, by about 0.6 eV for each Yb atom beyond its usual error, and divalent YbCl₂ by 0.4, in our tests against measurement. It also puts Yb's filled 4f levels too high, which narrows the gap of a compound of divalent Yb or closes it."], "caution": "Some of these results are doubtful; see the notes after them.", "values": {"sites": {"Yb1": {"Vzz_1e21_V_per_m2": null}, "Yb2": {"Vzz_1e21_V_per_m2": null}, "Yb3": {"Vzz_1e21_V_per_m2": null}, "Pt": {"Vzz_1e21_V_per_m2": 9.77, "asymmetry": 0.32, "Vzz_axis": "at 21° to its shortest bond (to Yb)"}}}, "structure": {"cell": {"a": 15.713, "b": 6.432, "c": 7.465, "beta": 97.54}, "sites": [["Yb", "4e", 0, 0.0829, 0.25], ["Yb", "8f", 0.0898, 0.3852, 0.9211], ["Yb", "8f", 0.2189, 0.08, 0.3185], ["Pt", "8f", 0.1096, 0.2081, 0.5813]], "relaxed_in": "r²SCAN", "starting_structure": "a calculated one from the Materials Project"}, "ground_state": {"method": "r²SCAN", "program": "dft", "energy_above_hull_meV_per_atom": 0, "magnetic_order": "none"}, "notes_on_the_results": {"notes": ["In 10²¹ V/m², Vzz comes out as −10.1 (asymmetry 0.20) at Yb1, −13.6 (asymmetry 0.50) at Yb2 and +13.6 (asymmetry 0.59) at Yb3. That isn't given as a value, since the f shell may be partly filled, and this calculation can't be relied on for which of its orbitals are filled.", "By Löwdin's projections in the DFT code, Pt's d orbitals hold 9.04 electrons, and dxy + dx²−y² − (dxz + dyz)/2 − dz² is +0.02, with z along the axis of Vzz. These counts move charge from anions to cations, so they compare only between sites with like neighbours, and to about 0.03 electron. A positive imbalance makes Vzz more positive, but uneven p orbitals, which aren't counted, often outweigh it.", "The gradient at Pt is what is left of large parts that cancel."]}, "run_times": {"this_property": ["r²SCAN single point with electric field gradients (14 atoms, 540 k-points): 71 s on 16 vCPUs (Intel Xeon).", "r²SCAN single point with electric field gradients on a coarser k-mesh as a check (14 atoms, 240 k-points): 96 s on 4 vCPUs (Intel Xeon).", "r²SCAN single point (14 atoms, 240 k-points): 58 s on 16 vCPUs (AMD EPYC).", "Together these used 41 vCPU-minutes."]}}